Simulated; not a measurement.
{"formula": "Mg2RuZn6", "space_group": "C2/m", "property": "lattice thermal conductivity", "of": {"temperature_K": 300}, "method": {"name": "harmonic phonons by finite displacements in r²SCAN", "program": "Our DFT code for the forces and phonopy 4.13 for the interpolation, with our own scripts for the force constants and sums", "known_error": "In our tests of r²SCAN, 11 of 136 crystals with a measured structure had an imaginary mode, and in 7 crystals whose lowest mode was at 20i to 73i cm⁻¹, VASP's lay within 9 cm⁻¹ of it."}, "notes": ["The electrons are smeared by 0.15 eV, which weakens any anomaly that comes from the Fermi surface.", "In a metal an imaginary mode can depend on the functional: in our test on a compound without moments, one of about 70i cm⁻¹ in r²SCAN was a real 75 in PBEsol.", "The k-points can move a metal's low modes far: in our tests a denser mesh raised one by half in one metal, and made a large imaginary one real in another.", "Wavevectors q are in the reciprocal axes of the conventional cell."], "structure": {"cell": {"a": 8.889, "b": 5.128, "c": 6.56, "beta": 103.57}, "sites": [["Mg", "4i", 0.3461, 0, 0.0727], ["Ru", "2a", 0, 0, 0], ["Zn", "4i", 0.1123, 0, 0.68], ["Zn", "8j", 0.1421, 0.2491, 0.3246]], "relaxed_in": "r²SCAN", "starting_structure": "a calculated one from the Alexandria database"}, "values": {"conductivity_W_per_m_K": null}, "ground_state": {"method": "r²SCAN", "program": "our DFT code", "energy_above_hull_meV_per_atom": 84, "magnetic_order": "none"}, "notes_on_the_results": {"notes": ["No conductivity was calculated, since the Boltzmann equation needs every phonon to be real.", "There are imaginary modes at 1 of the 6 wavevectors that were calculated. The lowest calculated mode is 18i cm⁻¹ at q = (0, 0, 1/2). It has 67% of its kinetic energy on Zn and 25% on Ru, and moves the atoms mostly along b. So the crystal, as calculated, would probably distort at 0 K, unless zero-point motion prevents it. Heat can make such a structure stable, which harmonic phonons can't show."]}, "run_times": {"this_property": ["Our DFT code, r²SCAN single point, 86 runs: from 16 s (9 atoms, 560 k-points) to 2.9 min (18 atoms, 480 k-points) on 16 vCPUs, summing to 1.8 h.", "phonopy, phonon spectrum and thermal properties from given force constants (9 atoms): 1 s on 4 vCPUs (AMD EPYC).", "phonopy, phonon density of states from given force constants (9 atoms): 2 s on 4 vCPUs (AMD EPYC).", "Together these used 29 vCPU-hours."]}}